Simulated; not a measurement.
{"what": "The passage of one Ag atom through monolayer h-BN with no defect, at 6% biaxial tension.", "series": ["Metals through monolayer h-BN with no defect, at 6% biaxial tension (the metal changes)", "Ag through monolayer h-BN with no defect, under biaxial tension (the strain changes)"], "method": "Plane-wave PAW DFT in our DFT code, with a smooth cutoff about 510 eV, Gaussian smearing of 0.01 eV, a dipole correction and a search for lower electronic states at each minimum and top. Structures, and every value that names no other method, are from r²SCAN+rVV10 on Γ alone, at its own lattice constant. The values of HSE06+rVV10, rev-vdW-DF2, RPBE are single points at those structures, and not their own minima or saddles. HSE06's rVV10 has our DFT code's own fitted damping. RPBE has no dispersion. The periodic cell is neutral, with one guest, and the sheet free-standing, with no substrate, metal film or field. Energies are static, with no zero-point or thermal terms, and with collinear spin and no spin–orbit coupling.", "search": "The learned potential PET-MAD-S 1.6 proposed the structures: it dropped the atom on up to ten spots of each face (or of one, where they're alike) and put it at 16 random places in the sheet, all within 2.3 Å of the cell's middle, and relaxed 7 ways through, of which 2 had their minima relaxed in DFT. The minima and tops given here were then relaxed in r²SCAN+rVV10, with every atom free and the cell fixed, the tops by a climbing elastic band. The atom was also dropped on any of the usual sites that those lacked in r²SCAN+rVV10 itself. The path is the lowest over all those hops, which may be joined through copies by symmetry. Hops that looked far lower than the highest weren't climbed. No path was tried on which the atom stays behind in place of one of the sheet's, so a lower route may exist.", "lab_check": "The barriers are unchecked, as we found no measured one for a metal's passage through a known opening. Against related measurements, mostly on supported sheets or bulk crystals, r²SCAN+rVV10 missed two of our marks. Taking a top under the free atom's energy plus 0.3 eV as passable, it gave 4 of 5 reported outcomes (3 of them inferred with DFT's help), but not the only one that was blocked, Au at bilayer silica. For K on graphene it gave a binding 46% (0.46 eV) stronger, and a height just over 7% lower, than those on graphite, against marks of 25% and 7%. It met our marks on 6 bond lengths in graphene's holes (1.2% off on average; 4 are EXAFS fits of N-doped carbon powders) and on adatoms' sites and magnetism (5 of 6 right, but not Co's site).", "known_errors": "The search can miss a lower path or minimum. A second one, with other random starts and twice the effort, moved 5 of 58 random cases' barriers by over 0.1 eV: one down by 0.4 eV (53%), and four up by 8 to 14%. Another learned potential led DFT to a barrier over 0.1 eV lower in 2 of 27 (by 4 to 5%), and to such a deeper minimum in 1 of 28 (by 7% of its binding). Cells about twice as large moved 10 barriers by 0.05 eV on average (1.5% of their mean, but 45% of the smallest), and their binding energies by up to 7%, though the cases that depend most on the k-mesh weren't among them. In 4 cases VASP, on the same structures, differed by up to 0.02 eV in the barrier (at most 8%) and up to 0.13 eV in the binding energy (29% of that one).", "definitions": "A minimum counts if the guest has pulled none of the sheet's atoms from its place, or else only where no other was found. A landing is the lowest such one that an atom dropped from that side relaxed into, which can lie within the sheet, or at which the proposed paths stopped at over 0.5 Å from the middle on that side, if the way from there has the same top. A barrier is the path's top over that landing, so it leaves out the energy to get away again afterwards. The binding energy is the free atom's and the empty sheet's, less that of the deepest minimum that counts, which needn't lie on the path. A height is over the sheet's middle plane, as that lies about the atom. The solid metal is fcc Ag.", "empty_sheet": {"cell": "B36N36", "unstrained_lattice_constant_A": 2.499, "faces_are_alike": true, "widest_straight_channel_radius_to_the_nuclei_A": 1.53, "buckling_A": 0.0, "cell_moment_muB": {"r²SCAN+rVV10": 0.0, "HSE06+rVV10": 0.0, "rev-vdW-DF2": 0.0, "RPBE": 0.0}, "highest_filled_and_lowest_empty_level_from_the_upper_vacuum_eV": {"r²SCAN+rVV10": [-6.24, -1.36], "HSE06+rVV10": [-6.78, -1.17]}}, "free_atom_moment_muB": {"r²SCAN+rVV10": 1.0, "HSE06+rVV10": 1.0, "rev-vdW-DF2": 1.0, "RPBE": 1.0}, "energies": {"barrier_from_above_eV": {"r²SCAN+rVV10": 6.03, "HSE06+rVV10": 6.21, "rev-vdW-DF2": 6.32, "RPBE": 6.78}, "binding_energy_eV": {"r²SCAN+rVV10": 0.34, "HSE06+rVV10": 0.2, "rev-vdW-DF2": 0.22, "RPBE": -0.19}, "top_over_the_free_atom_eV": {"r²SCAN+rVV10": 5.69, "HSE06+rVV10": 6.0, "rev-vdW-DF2": 6.1, "RPBE": 6.97}, "deepest_minimum_over_the_solid_metal_eV": {"r²SCAN+rVV10": 2.83}, "top_over_the_solid_metal_eV": {"r²SCAN+rVV10": 8.86}}, "agreement": {"barrier_from_above": "The 4 functionals span 0.75 eV (12% of r²SCAN+rVV10's value), and agree on the sign.", "binding_energy": "The 4 functionals span 0.53 eV (156% of r²SCAN+rVV10's value), and differ in sign.", "top_over_the_free_atom": "The 4 functionals span 1.28 eV (22% of r²SCAN+rVV10's value), and agree on the sign."}, "rates": {"about": "log₁₀ of the passages a second of an atom at the upper landing, by Arrhenius's law with an assumed, and not calculated, attempt frequency of 10¹³ per second. It leaves out getting away on the far side, and the atom's leaving by easier ways.", "at_100_C": {"r²SCAN+rVV10": -68.4, "HSE06+rVV10": -70.9, "rev-vdW-DF2": -72.4, "RPBE": -78.6, "spread_in_decades": 10.1}, "at_400_C": {"r²SCAN+rVV10": -32.1, "HSE06+rVV10": -33.5, "rev-vdW-DF2": -34.3, "RPBE": -37.8, "spread_in_decades": 5.6}}, "landing_from_above": {"height_A": 2.58, "nearest_neighbours_A": {"B": [2.56]}, "guest_hirshfeld_moment_muB": 0.82, "guest_bader_charge_e": 0.01, "largest_move_of_a_sheet_atom_A": 0.02, "cell_moment_muB": {"r²SCAN+rVV10": 1.0, "HSE06+rVV10": 1.0, "rev-vdW-DF2": 1.0, "RPBE": 1.0}, "highest_filled_and_lowest_empty_level_from_the_upper_vacuum_eV": {"r²SCAN+rVV10": [-4.49, -3.26], "HSE06+rVV10": [-4.5, -2.99]}}, "top_of_the_path": {"height_A": -0.06, "nearest_neighbours_A": {"B": [2.0, 2.12], "N": [2.04, 2.12]}, "guest_hirshfeld_moment_muB": 0.25, "guest_bader_charge_e": 0.35, "sheet_bonds_opened": ["B–N from 1.53 to 3.34 Å", "B–N from 1.53 to 3.39 Å"], "largest_move_of_a_sheet_atom_A": 1.82, "cell_moment_muB": {"r²SCAN+rVV10": 1.0, "HSE06+rVV10": 1.0, "rev-vdW-DF2": 1.0, "RPBE": 1.0}, "highest_filled_and_lowest_empty_level_from_the_upper_vacuum_eV": {"r²SCAN+rVV10": [-4.47, -2.83], "HSE06+rVV10": [-4.95, -2.71]}, "energy_of_bending_the_sheet_alone_eV": 8.69}, "path": {"about": "From above to below, in r²SCAN+rVV10. Energies count from the landing from above, and the images' include the smearing's entropy.", "steps": [{"minimum_eV": 0.0, "height_A": 2.58, "nearest_neighbours_A": {"B": [2.56]}}, {"hop": "climbed", "top_eV": 6.03, "images_height_A": [2.58, 2.48, 1.9, 1.31, -0.06, -1.3, -1.99, -2.6, -2.58], "images_eV": [0.0, 0.04, 1.91, 4.88, 6.03, 5.58, 2.54, 0.03, 0.0], "images_cell_moment_muB": [1.0, 1.0, 1.0, 1.0, 1.0, 1.0, 1.0, 1.0, 1.0]}, {"minimum_eV": 0.0, "height_A": -2.58, "nearest_neighbours_A": {"B": [2.56]}}]}, "structures": {"about": "Cartesian positions in Å, from r²SCAN+rVV10, of the guest and of 24 of the sheet's atoms about its way.", "cell": [[15.896, 0.0, 0.0], [-7.948, 13.767, 0.0], [0.0, 0.0, 14.0]], "empty": ["B 0.00 1.53 0.00", "N 1.32 0.76 0.00", "B -1.32 3.82 0.00", "N 0.00 3.06 0.00", "B 2.65 -3.06 0.00", "B 1.32 -0.76 0.00", "N 2.65 -1.53 0.00", "B 2.65 1.53 0.00", "N 3.97 0.76 0.00", "B 1.32 3.82 0.00", "N 2.65 3.06 0.00", "B 3.97 -0.76 0.00", "N -3.97 0.76 0.00", "B -2.65 -3.06 0.00", "N -1.32 -3.82 0.00", "B -3.97 -0.76 0.00", "N -2.65 -1.53 0.00", "B -2.65 1.53 0.00", "N -1.32 0.76 0.00", "N -2.65 3.06 0.00", "B 0.00 -3.06 0.00", "N 1.32 -3.82 0.00", "B -1.32 -0.76 0.00", "N 0.00 -1.53 0.00"], "landing_from_above": ["Ag 1.33 -0.77 2.58", "B 0.00 1.53 0.00", "N 1.32 0.77 -0.01", "B -1.33 3.83 0.00", "N 0.00 3.06 0.00", "B 2.65 -3.06 0.00", "B 1.32 -0.76 0.02", "N 2.66 -1.53 -0.01", "B 2.65 1.53 0.00", "N 3.98 0.77 0.00", "B 1.32 3.83 0.00", "N 2.65 3.06 0.00", "B 3.98 -0.76 0.00", "N -3.97 0.77 0.00", "B -2.65 -3.06 0.00", "N -1.33 -3.83 0.00", "B -3.98 -0.76 0.00", "N -2.65 -1.53 0.00", "B -2.65 1.53 0.00", "N -1.33 0.77 0.00", "N -2.65 3.06 0.00", "B 0.00 -3.06 0.00", "N 1.32 -3.83 0.00", "B -1.33 -0.76 0.00", "N -0.01 -1.53 -0.01"], "top_of_the_path": ["Ag 0.38 -0.63 -0.33", "B -0.06 1.80 0.25", "N 1.21 1.14 0.25", "B -1.38 3.95 0.12", "N -0.07 3.26 0.16", "B 2.80 -3.31 -0.15", "B 1.71 -1.80 -1.25", "N 2.92 -1.84 -0.57", "B 2.55 1.65 0.08", "N 3.91 0.74 -0.07", "B 1.30 3.95 0.10", "N 2.63 3.17 0.07", "B 4.03 -0.82 -0.20", "N -4.07 0.85 0.10", "B -2.62 -3.01 -0.04", "N -1.28 -3.85 -0.17", "B -4.08 -0.69 0.08", "N -2.75 -1.43 0.09", "B -2.79 1.69 0.16", "N -1.50 0.99 0.27", "N -2.73 3.18 0.12", "B 0.16 -3.38 -0.55", "N 1.46 -4.03 -0.07", "B -1.66 -0.48 0.26", "N 0.51 -2.37 -1.53"]}, "run_times": ["relaxation with r²SCAN+rVV10 in our DFT code (2 atoms): 4 s on 8 vCPUs (AMD EPYC).", "starting structures, relaxed by the learned potential PET-MAD-S 1.6 (72 atoms): 60 s on 4 vCPUs (AMD EPYC).", "r²SCAN+rVV10 relaxations in our DFT code, with searches for lower electronic states, 9 runs (72 to 73 atoms): 38 to 153 s each on 16 vCPUs (AMD EPYC, AMD EPYC 9755, Intel Xeon).", "a search for resting places and paths, by the learned potential PET-MAD-S 1.6 (73 atoms): 369 s on 8 vCPUs (Intel Xeon).", "r²SCAN+rVV10 climbing elastic band in our DFT code, with a search for lower electronic states at its top, 2 runs (73 atoms): 1,413 to 1,779 s each on 16 vCPUs (Intel Xeon).", "single points in our DFT code, with searches for lower electronic states, by r²SCAN+rVV10, rev-vdW-DF2, RPBE, 4 runs (1 to 73 atoms): 39 to 122 s each on 16 vCPUs (AMD EPYC, Intel Xeon).", "HSE06+rVV10 single point in our DFT code, started from r²SCAN+rVV10's, with searches for lower electronic states, 2 runs (73 atoms): 18 to 26 s each on one H100.", "single points in our DFT code, with searches for lower electronic states, by r²SCAN+rVV10 (72 atoms): 43 s on 16 vCPUs (AMD EPYC).", "HSE06+rVV10 single point in our DFT code, started from r²SCAN+rVV10's, with searches for lower electronic states, 2 runs (1 to 72 atoms): 16 to 25 s each on one H200.", "r²SCAN+rVV10 relaxation of the solid metal in our DFT code (1 atoms): 7 s on 8 vCPUs (AMD EPYC)."]}